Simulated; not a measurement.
{"series": "The ions of Ti(NH2)₄₋ₙ(NMe2)ₙ, in the gas", "what_changes": "the number of NH2 ligands that NMe2 replaces, n", "about": "These values are gathered from the members' own records, and the series may have further members that aren't given here. A pair of members is compared in the methods that have both. The methods disagree on it if two put it in opposite orders, each by more than any stated margin, and it's otherwise too close to tell if one is within that margin. Signs are counted likewise. A percentage is null where the mean size is within the margin. Agreement between methods doesn't show that they're right.", "quantities": [{"quantity": "the vertical ionisation energy, in eV", "methods_and_checks": ["Single points in PySCF, in a triple-zeta basis with diffuse functions (quadruple zeta for CCSD(T)), on ωB97X-D3(BJ) structures, with a shared spin–orbit shift and, unless the value is vertical, zero-point energy. A member may never have been made. The check that follows covers only the members that are marked as within it. On 24 measured vertical ionisation energies of transition metals' compounds (d⁰ and d¹⁰ halides and oxides, metallocenes and two carbonyls), ωB97M-V is off by a mean of 0.22 eV (2.3%), which passes the limit of 5% that was set beforehand, as do its trends."], "members": [{"member": "Ti(NH2)4", "note": "In the reference determinant of B2GP-PLYP-D3(BJ), Ti(NH2)4⁺ at the neutral's structure is a mixture of spins (⟨S²⟩ is 0.91, against 0.75 for a pure doublet), which makes B2GP-PLYP-D3(BJ) less sure.", "ωB97M-V": 9.01, "PBE0-D3(BJ)": 8.63, "r²SCAN-D4": 8.33, "B2GP-PLYP-D3(BJ)": 8.93, "CCSD(T)": 9.0}, {"member": "Ti(NH2)3(NMe2)", "ωB97M-V": 8.14, "PBE0-D3(BJ)": 7.97, "r²SCAN-D4": 7.78, "B2GP-PLYP-D3(BJ)": 8.16, "CCSD(T)": 8.26}, {"member": "Ti(NH2)2(NMe2)2", "ωB97M-V": 7.81, "PBE0-D3(BJ)": 7.53, "r²SCAN-D4": 7.29, "B2GP-PLYP-D3(BJ)": 7.77}, {"member": "Ti(NMe2)4", "note": "In the reference determinant of B2GP-PLYP-D3(BJ), Ti(NMe2)4⁺ at the neutral's structure is a mixture of spins (⟨S²⟩ is 0.96, against 0.75 for a pure doublet), which makes B2GP-PLYP-D3(BJ) less sure.", "ωB97M-V": 7.5, "PBE0-D3(BJ)": 7.12, "r²SCAN-D4": 6.79, "B2GP-PLYP-D3(BJ)": 7.41}], "agreement": {"margin": 0.05, "all methods": {"on_each_member's_sign": {"agree": 4, "disagree": 0}, "on_each_pair's_order": {"agree": 6, "disagree": 0}}, "PBE0-D3(BJ) against ωB97M-V": {"on_each_member's_sign": {"agree": 4, "disagree": 0}, "on_each_pair's_order": {"agree": 6, "disagree": 0}, "mean_difference": -0.302, "mean_absolute_difference_as_percent_of_the_mean_size": 3.7, "mean_absolute_difference_in_changes_between_members_as_percent_of_their_mean_size": 15.0}, "r²SCAN-D4 against ωB97M-V": {"on_each_member's_sign": {"agree": 4, "disagree": 0}, "on_each_pair's_order": {"agree": 6, "disagree": 0}, "mean_difference": -0.567, "mean_absolute_difference_as_percent_of_the_mean_size": 7.0, "mean_absolute_difference_in_changes_between_members_as_percent_of_their_mean_size": 24.9}, "B2GP-PLYP-D3(BJ) against ωB97M-V": {"on_each_member's_sign": {"agree": 4, "disagree": 0}, "on_each_pair's_order": {"agree": 6, "disagree": 0}, "mean_difference": -0.0475, "mean_absolute_difference_as_percent_of_the_mean_size": 0.7, "mean_absolute_difference_in_changes_between_members_as_percent_of_their_mean_size": 7.6}, "CCSD(T) against ωB97M-V": {"on_each_member's_sign": {"agree": 2, "disagree": 0}, "on_each_pair's_order": {"agree": 1, "disagree": 0}, "mean_difference": 0.055, "mean_absolute_difference_as_percent_of_the_mean_size": 0.8, "mean_absolute_difference_in_changes_between_members_as_percent_of_their_mean_size": 14.9}}}, {"quantity": "the adiabatic ionisation energy, in eV", "methods_and_checks": ["Single points in PySCF, in a triple-zeta basis with diffuse functions (quadruple zeta for CCSD(T)), on ωB97X-D3(BJ) structures, with a shared spin–orbit shift and, unless the value is vertical, zero-point energy. A member may never have been made. Each ion has the lowest form that any start reached. Other isomers weren't searched for, and may lie lower. The check that follows covers only the members that are marked as within it. On 23 measured adiabatic ionisation energies of transition metals' compounds (small oxides, carbonyls, Cp compounds and three monofluorides), ωB97M-V is off by a mean of 0.22 eV (2.9%), which passes the limit of 5% that was set beforehand, as do its trends."], "members": [{"member": "Ti(NH2)4", "ωB97M-V": 8.12, "PBE0-D3(BJ)": 7.9, "r²SCAN-D4": 7.77, "B2GP-PLYP-D3(BJ)": 8.03, "CCSD(T)": 8.14}, {"member": "Ti(NH2)3(NMe2)", "ωB97M-V": 7.16, "PBE0-D3(BJ)": 7.01, "r²SCAN-D4": 6.91, "B2GP-PLYP-D3(BJ)": 7.17, "CCSD(T)": 7.29}, {"member": "Ti(NH2)2(NMe2)2", "ωB97M-V": 6.99, "PBE0-D3(BJ)": 6.79, "r²SCAN-D4": 6.68, "B2GP-PLYP-D3(BJ)": 6.94}, {"member": "Ti(NMe2)4", "ωB97M-V": 6.81, "PBE0-D3(BJ)": 6.64, "r²SCAN-D4": 6.5, "B2GP-PLYP-D3(BJ)": 6.71}], "agreement": {"margin": 0.05, "all methods": {"on_each_member's_sign": {"agree": 4, "disagree": 0}, "on_each_pair's_order": {"agree": 6, "disagree": 0}}, "PBE0-D3(BJ) against ωB97M-V": {"on_each_member's_sign": {"agree": 4, "disagree": 0}, "on_each_pair's_order": {"agree": 6, "disagree": 0}, "mean_difference": -0.185, "mean_absolute_difference_as_percent_of_the_mean_size": 2.5, "mean_absolute_difference_in_changes_between_members_as_percent_of_their_mean_size": 5.9}, "r²SCAN-D4 against ωB97M-V": {"on_each_member's_sign": {"agree": 4, "disagree": 0}, "on_each_pair's_order": {"agree": 6, "disagree": 0}, "mean_difference": -0.305, "mean_absolute_difference_as_percent_of_the_mean_size": 4.2, "mean_absolute_difference_in_changes_between_members_as_percent_of_their_mean_size": 7.3}, "B2GP-PLYP-D3(BJ) against ωB97M-V": {"on_each_member's_sign": {"agree": 4, "disagree": 0}, "on_each_pair's_order": {"agree": 6, "disagree": 0}, "mean_difference": -0.0575, "mean_absolute_difference_as_percent_of_the_mean_size": 0.9, "mean_absolute_difference_in_changes_between_members_as_percent_of_their_mean_size": 9.0}, "CCSD(T) against ωB97M-V": {"on_each_member's_sign": {"agree": 2, "disagree": 0}, "on_each_pair's_order": {"agree": 1, "disagree": 0}, "mean_difference": 0.075, "mean_absolute_difference_as_percent_of_the_mean_size": 1.0, "mean_absolute_difference_in_changes_between_members_as_percent_of_their_mean_size": 11.5}}}, {"quantity": "the adiabatic electron affinity, in eV", "methods_and_checks": ["Single points in PySCF, in a triple-zeta basis with diffuse functions (quadruple zeta for CCSD(T)), on ωB97X-D3(BJ) structures, with a shared spin–orbit shift and, unless the value is vertical, zero-point energy. A member may never have been made. Each ion has the lowest form that any start reached. Other isomers weren't searched for, and may lie lower. The check that follows covers only the members that are marked as within it. On 36 measured adiabatic electron affinities of transition metals' compounds (mostly oxides and carbonyls, with only two halides), ωB97M-V is off by a mean of 0.20 eV (9.8%), which passes the limit of 12% that was set beforehand, as do its trends."], "members": [{"member": "Ti(NH2)4", "ωB97M-V": 0.3, "PBE0-D3(BJ)": 0.11, "r²SCAN-D4": -0.14, "B2GP-PLYP-D3(BJ)": 0.08, "CCSD(T)": 0.13}, {"member": "Ti(NH2)3(NMe2)", "ωB97M-V": 0.36, "PBE0-D3(BJ)": 0.18, "r²SCAN-D4": -0.08, "B2GP-PLYP-D3(BJ)": 0.07, "CCSD(T)": 0.13}, {"member": "Ti(NH2)2(NMe2)2", "ωB97M-V": 0.43, "PBE0-D3(BJ)": 0.25, "r²SCAN-D4": 0.0, "B2GP-PLYP-D3(BJ)": 0.09}, {"member": "Ti(NMe2)4", "ωB97M-V": 0.54, "PBE0-D3(BJ)": 0.37, "r²SCAN-D4": 0.13, "B2GP-PLYP-D3(BJ)": 0.12}], "agreement": {"margin": 0.05, "all methods": {"on_each_member's_sign": {"agree": 1, "disagree": 2, "too_close_to_tell": 1}, "on_each_pair's_order": {"agree": 0, "disagree": 0, "too_close_to_tell": 6}}, "PBE0-D3(BJ) against ωB97M-V": {"on_each_member's_sign": {"agree": 4, "disagree": 0}, "on_each_pair's_order": {"agree": 6, "disagree": 0}, "mean_difference": -0.18, "mean_absolute_difference_as_percent_of_the_mean_size": 44.2, "mean_absolute_difference_in_changes_between_members_as_percent_of_their_mean_size": 7.6}, "r²SCAN-D4 against ωB97M-V": {"on_each_member's_sign": {"agree": 1, "disagree": 2, "too_close_to_tell": 1}, "on_each_pair's_order": {"agree": 6, "disagree": 0}, "mean_difference": -0.43, "mean_absolute_difference_as_percent_of_the_mean_size": 105.5, "mean_absolute_difference_in_changes_between_members_as_percent_of_their_mean_size": 12.7}, "B2GP-PLYP-D3(BJ) against ωB97M-V": {"on_each_member's_sign": {"agree": 4, "disagree": 0}, "on_each_pair's_order": {"agree": 0, "disagree": 0, "too_close_to_tell": 6}, "mean_difference": -0.318, "mean_absolute_difference_as_percent_of_the_mean_size": 77.9, "mean_absolute_difference_in_changes_between_members_as_percent_of_their_mean_size": 82.3}, "CCSD(T) against ωB97M-V": {"on_each_member's_sign": {"agree": 2, "disagree": 0}, "on_each_pair's_order": {"agree": 0, "disagree": 0, "too_close_to_tell": 1}, "mean_difference": -0.2, "mean_absolute_difference_as_percent_of_the_mean_size": 60.6, "mean_absolute_difference_in_changes_between_members_as_percent_of_their_mean_size": 100.0}}}, {"quantity": "the peak of the total cross section for ionisation by electrons, in Å²", "methods_and_checks": ["The binary-encounter-Bethe (BEB) model, on PySCF's Hartree–Fock orbitals with its threshold moved to DFT's ionisation energy, or on G₀W₀'s levels from ωB97X-D3(BJ). Both have core potentials beyond Ne. On 1 measured peak cross section of a transition metal's compound, BEB on Hartree–Fock's levels is off by 0.30 Å² (2.0%), but that is too few to judge."], "members": [{"member": "Ti(NH2)4", "BEB on Hartree–Fock's levels": 14.4, "BEB on G₀W₀'s levels": 16.3}, {"member": "Ti(NH2)3(NMe2)", "BEB on Hartree–Fock's levels": 19.2, "BEB on G₀W₀'s levels": 22.2}, {"member": "Ti(NH2)2(NMe2)2", "BEB on Hartree–Fock's levels": 24.3, "BEB on G₀W₀'s levels": 28.2}, {"member": "Ti(NMe2)4", "BEB on Hartree–Fock's levels": 35.1, "BEB on G₀W₀'s levels": 40.3}], "agreement": {"BEB on G₀W₀'s levels against BEB on Hartree–Fock's levels": {"on_each_member's_sign": {"agree": 4, "disagree": 0}, "on_each_pair's_order": {"agree": 6, "disagree": 0}, "mean_difference": 3.5, "mean_absolute_difference_as_percent_of_the_mean_size": 15.1, "mean_absolute_difference_in_changes_between_members_as_percent_of_their_mean_size": 16.1}}}, {"quantity": "the mean static electronic polarisability, in Å³", "methods_and_checks": ["ωB97M-V without its VV10 term, in PySCF, with all electrons in x2c-TZVPPall and diffuse functions. The polarisability is the electronic part alone, from the dipole in small static fields. The check that follows covers only the members that are marked as within it. On 16 measured polarisabilities (of hydrides, halides, three metallocenes and OsO4), ωB97M-V is off by a mean of 0.31 Å³ (3.6%), which passes the limit of 6% that was set beforehand, as do its trends."], "members": [{"member": "Ti(NH2)4", "ωB97M-V": 11.7}, {"member": "Ti(NH2)3(NMe2)", "ωB97M-V": 15.7}, {"member": "Ti(NH2)2(NMe2)2", "ωB97M-V": 19.6}, {"member": "Ti(NMe2)4", "ωB97M-V": 27.4}]}]}